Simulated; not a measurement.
{"material": "Pca2₁ ZrO₂(100) on Fm-3m Cu(100)", "what": "A dielectric film's permittivity, and the inverse capacitance of its ideal interface, calculated in r²SCAN+rVV10", "check_against_measurements": "The interface capacitance from this method failed its check against measurements, so it is only an ideal, abrupt interface's and shouldn't be taken for a real device's. On six measured capacitors it did worse than guessing, being about 60 m²/F too low for two of amorphous Al₂O₃, for which sapphire stood in, and from 7 too low to 9 too high for the others. The permittivities were far better than guessing, but also missed the bars that were set beforehand: the static one through a few crystals with soft modes, and the electronic one narrowly.", "cell": {"method": "Both lattices are from r²SCAN+rVV10 in VASP, and the electrode is strained to fit the film. This is the pair's smallest fit, whose faces needn't be those that would grow. The learned potential PET-MAD, with D3's dispersion, relaxed 32 placings and chose the endings and how the two lie. r²SCAN+rVV10 in our DFT code then relaxed the stack to 0.01 eV/Å, within any symmetry that it nearly had, and with the electrode's last 3 Å held where that potential left it. The DFT runs have no spin. It wasn't searched for unstable modes, and nothing tests whether the two would react.", "film": {"bulk_lattice_lengths_A": [5.272, 5.064, 5.085], "atoms": 54, "thickness_between_outer_atoms_A": 23.3, "plane_at_the_interface_before_relaxing": "1 O"}, "electrode": {"bulk_lattice_lengths_A": [3.569, 3.569, 3.569], "atoms": 24, "thickness_between_outer_atoms_A": 8.8, "plane_at_the_interface_before_relaxing": "4 Cu", "strain_in_the_plane": "+0.7% and +0.3%"}, "shortest_distance_across": "2.00 Å, from the electrode's Cu to the film's O"}, "definitions": "The permittivity is along the film's normal. For a film of thickness t, 1/C per area is t/(ε ε₀) plus this one interface's inverse capacitance, and a capacitor's other interface adds its own. t counts from where the film would begin if all its atoms had the density of its middle, and each Å by which that plane is moved into the film adds 11.29/ε m²/F. A negative value only means that the film acts thinner than t. The added oxide thickness is the same quantity in Å of SiO₂. The electrode's imperfect screening is included. A small part of that, the Fermi level's rise within its bands, was worked out from its levels outside the program. Here t counts from 1.33 Å above the electrode's highest atom. Our DFT code's own output counts t from the input's dielectric_boundary, midway between the two sides, and lacks that small part, so it prints another value.", "with_relaxed_ions": {"method": "r²SCAN+rVV10, on 5×5 k-points with 0.15 eV of Gaussian smearing. A charged sheet over the film draws in 3×10¹² electrons per cm², and the values come from a straight line through the potential's change in the film. The ions relax in its field, at 0 K, with the film free along its normal and in shear but clamped in its plane. Constant forces cancel those that the first relaxation left.", "program": "Our DFT code (PAW, 500 eV)", "known_error": "The permittivity was a median of 4% from measurements at room temperature, on 39 crystals, but four of the five measured above 30 came out 18 to 110% too high. The inverse capacitance failed its check, and in trials on about 40 stacks a thicker film, a tighter relaxation or an electrode's finer k-mesh moved it by up to 0.8 m²/F, but for one that then fell into another structure.", "warnings": ["Some of these results are doubtful; see the notes after them."], "errors_from_the_lines_bend_and_any_leak_alone": {"permittivity": 0.3, "inverse_capacitance_m2_per_F": 0.1}, "static_permittivity": 21.0, "inverse_interface_capacitance_m2_per_F": 0.8, "added_oxide_thickness_A": 0.3, "notes_on_the_results": {"warnings": ["The gate stack's results may be inaccurate because the permittivity varies by 1.5% near the middle of the film. Use a thicker film of one material."]}}, "with_frozen_ions": {"method": "r²SCAN+rVV10, on 5×5 k-points with 0.15 eV of Gaussian smearing. A charged sheet over the film draws in 3×10¹² electrons per cm², and the values come from a straight line through the potential's change in the film. The ions are frozen.", "program": "Our DFT code (PAW, 500 eV)", "known_error": "The permittivity was 5% too high on average, against 36 measured crystals. This inverse capacitance wasn't compared with measurements. A k-mesh twice as fine moved it by up to 0.3 m²/F on ten electrodes. VASP repeated it within 0.5 on five of the six stacks that had a value in both codes.", "errors_from_the_lines_bend_and_any_leak_alone": {"permittivity": 0.03, "inverse_capacitance_m2_per_F": 0.2}, "electronic_permittivity": 4.9, "inverse_interface_capacitance_m2_per_F": -0.2, "added_oxide_thickness_A": -0.1}, "bulk_crystal": {"method": "The dielectric response of the film's bulk crystal in r²SCAN+rVV10, along the film's normal, at 0 K and in a fixed cell", "program": "our DFT code", "known_error": "Against measurements, the electronic value was 5% too high on average (41 crystals). The static one was a median of 5% off (43), but up to 60% too high where a mode is soft, and over three times too high in rutile.", "pressure_at_this_lattice_GPa": -0.3, "static_permittivity": 21.5, "electronic_permittivity": 4.96}, "structure": {"about": "As relaxed above. The first 54 atoms are the film's.", "cell_in_the_plane_A": [[5.064, 0.0], [0.0, 5.085]], "symbols": "O O Zr Zr O O O O Zr Zr O O O O Zr Zr O O O O Zr Zr O O O O Zr Zr O O O O Zr Zr O O O O Zr Zr O O O O Zr Zr O O O O Zr Zr O O Cu Cu Cu Cu Cu Cu Cu Cu Cu Cu Cu Cu Cu Cu Cu Cu Cu Cu Cu Cu Cu Cu Cu Cu", "positions_A": "0.00 3.91 39.65; 2.48 1.22 39.48; 1.20 2.63 38.71; 3.80 5.12 38.56; 2.70 3.58 37.84; 0.06 1.35 37.61; 0.07 3.88 37.05; 2.73 0.97 36.75; 3.82 2.62 36.10; 1.17 5.14 35.83; 2.20 3.43 35.20; 4.88 1.34 34.84; 4.87 3.88 34.46; 2.20 0.86 34.06; 1.15 2.62 33.46; 3.84 0.06 33.16; 2.82 3.37 32.58; 0.13 1.33 32.14; 0.14 3.87 31.86; 2.82 0.81 31.39; 3.84 2.62 30.83; 1.15 0.07 30.51; 2.15 3.35 29.95; 4.84 1.33 29.47; 4.84 3.88 29.23; 2.15 0.80 28.74; 1.14 2.61 28.19; 3.84 0.07 27.87; 2.84 3.34 27.32; 0.15 1.33 26.83; 0.14 3.88 26.60; 2.84 0.79 26.10; 3.84 2.61 25.55; 1.14 0.07 25.24; 2.15 3.34 24.68; 4.84 1.33 24.19; 4.85 3.88 23.95; 2.16 0.81 23.47; 1.15 2.61 22.91; 3.84 0.07 22.60; 2.82 3.36 22.04; 0.14 1.33 21.58; 0.12 3.88 21.27; 2.81 0.83 20.83; 3.83 2.61 20.26; 1.15 0.07 19.95; 2.20 3.40 19.39; 4.88 1.34 18.98; 4.90 3.92 18.52; 2.19 0.88 18.15; 1.18 2.58 17.59; 3.81 0.09 17.31; 2.68 3.55 16.73; 4.94 1.54 16.39; 3.72 1.75 6.00; 2.45 3.02 7.70; 3.71 1.74 9.47; 2.45 3.02 11.23; 3.72 1.77 12.99; 2.45 3.05 14.80; 1.19 1.75 6.00; 4.98 3.02 7.70; 1.19 1.74 9.47; 4.98 3.01 11.21; 1.19 1.77 13.00; 4.98 3.01 14.81; 3.72 4.29 6.00; 2.45 0.47 7.70; 3.72 4.29 9.47; 2.45 0.47 11.24; 3.73 4.26 13.00; 2.46 0.50 14.62; 1.19 4.29 6.00; 4.98 0.47 7.70; 1.18 4.29 9.47; 4.99 0.48 11.25; 1.17 4.26 13.00; 4.99 0.39 14.72"}, "run_times": ["structure search with the learned potential PET-MAD and D3 (78 atoms): 109 s on 16 vCPUs (Intel Xeon).", "r²SCAN+rVV10 relaxation of the stack in our DFT code (78 atoms): 353 s on 16 vCPUs (AMD EPYC).", "r²SCAN+rVV10 gating of the stack with frozen ions in our DFT code (78 atoms): 478 s on 16 vCPUs (AMD EPYC).", "r²SCAN+rVV10 gating of the stack with relaxed ions in our DFT code (78 atoms): 1,415 s on 32 vCPUs (AMD EPYC).", "r²SCAN+rVV10 dielectric response of the bulk crystal in our DFT code (12 atoms): 41 s on 16 vCPUs (AMD EPYC)."]}